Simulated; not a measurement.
{"formula": "Sc4ZrGa5", "space_group": "P4/mmm", "property": "relaxed structure and formation energy", "method": {"name": "r²SCAN", "program": "dft", "known_error": "On alloys and other crystals with few anions or none in our tests, it missed measured formation enthalpies by 0.05 eV per atom and volumes by 1.5% on average. Its competing phases and elements may have used any of our builds. Put on one zero, their energies agreed within 0.13 meV per atom in nine of ten, but about one magnetic run in fifty ended in another state."}, "notes": ["A learned potential took the relaxation's first steps, and DFT finished it. No distortion of lower symmetry was looked for, except any that an order of spins or orbitals brings, so the crystal may be unstable against one.", "The hull is built from a list of measured and predicted phases of these elements, in the same method. Most of those were relaxed by a learned potential and then loosely by DFT, which in a few left the potential's cell as it was.", "In our tests the cohesive energies of 22 transition metals missed by 0.4 eV per atom on average, and a compound carries its elements' errors in proportion.", "The states at the Fermi level are averaged over about 0.1 eV.", "A label such as Sc1 counts that element's sites, in the structure's order.", "The formation energy is relative to hcp Sc (ferromagnetic in r²SCAN, unlike the real metal; the moments lower that metal by about 40 meV per Sc atom), ω-Zr (lower in r²SCAN than its usual form) and α-Ga.", "Our list of phases has no other structure of this formula, so none was compared."], "caution": "Some of these results are doubtful; see the notes after them.", "structure": {"cell": {"a": 3.058, "c": 19.865}, "sites": [["Sc", "2g", 0, 0, 0.2007], ["Sc", "2g", 0, 0, 0.4001], ["Zr", "1a", 0, 0, 0], ["Ga", "1d", 0.5, 0.5, 0.5], ["Ga", "2h", 0.5, 0.5, 0.101], ["Ga", "2h", 0.5, 0.5, 0.3006]], "relaxed_in": "r²SCAN", "before_relaxation": {"source": "a calculated one from the Alexandria database", "space_group": "P4/mmm", "cell": {"a": 3.121, "c": 19.355}, "sites": [["Sc", "2g", 0, 0, 0.2021], ["Sc", "2g", 0, 0, 0.4004], ["Zr", "1a", 0, 0, 0], ["Ga", "1d", 0.5, 0.5, 0.5], ["Ga", "2h", 0.5, 0.5, 0.1016], ["Ga", "2h", 0.5, 0.5, 0.3013]]}}, "values": {"formation_energy_eV_per_atom": -0.622, "energy_above_hull_meV_per_atom": 69, "cohesive_energy_eV_per_atom": 4.22, "band_gap_eV": 0.0, "states_at_fermi_level_per_eV_per_atom": 0.59, "unenhanced_sommerfeld_coefficient_mJ_per_K2_per_mol_of_atoms": 1.38, "density_g_per_cm3": 5.54, "volume_Å3_per_atom": 18.58, "magnetic_order": "antiferromagnetic", "kind_of_order_is_decided_in_this_method": false, "net_moment_μB_per_formula_unit": 0.0, "dimensions_of_bonding": 3, "is_polar": false, "nearest_neighbours_Å": {"Sc–Ga": 2.93, "Zr–Ga": 2.95}, "neighbours": {"Sc1": "8 Ga at 2.93 Å and 4 Sc at 3.06 Å [cuboctahedron]", "Sc2": "8 Ga at 2.93 Å and 4 Sc at 3.06 Å [cuboctahedron]", "Zr": "8 Ga at 2.95 Å and 4 Zr at 3.06 Å [cuboctahedron]", "Ga1": "8 Sc at 2.93 Å and 4 Ga at 3.06 Å [cuboctahedron]", "Ga2": "4 Sc at 2.93 Å, 4 Zr at 2.95 Å and 4 Ga at 3.06 Å [cuboctahedron]", "Ga3": "8 Sc at 2.93 Å and 4 Ga at 3.06 Å [cuboctahedron]"}, "shortest_distances_of_other_pairs_Å": {"Sc–Zr": 3.99}, "lowest_mixture_of_other_formulas": [{"formula": "ScGa", "space_group": "Cmcm", "share_of_atoms": 0.8, "formation_energy_eV_per_atom": -0.683, "structure_is_from": "the Materials Project"}, {"formula": "ZrGa", "space_group": "I4_1/amd", "share_of_atoms": 0.2, "formation_energy_eV_per_atom": -0.724, "structure_is_from": "the Materials Project"}], "energy_above_that_mixture_meV_per_atom": 69}, "notes_on_the_results": {"notes": ["The magnetic order is undecided, since the lowest states are too close to rank with confidence. DFT often gives a metal weak moments that the real one lacks, so this one's may not be real."]}, "run_times": {"relaxation_and_ground_state": ["The learned potential PET-MAD, first guess at the structure, which DFT may not use (10 atoms): 10 s on 4 vCPUs (Intel Xeon).", "r²SCAN single point, 11 runs (10 atoms): from 8 s (242 k-points, light settings) to 33 s (242 k-points, spin-polarised, light settings) on 4 vCPUs, summing to 4.1 min.", "r²SCAN single point, 23 runs (spin-polarised): from 11 s (20 atoms, 121 k-points, light settings) to 28 s (20 atoms, 162 k-points, light settings) on 16 vCPUs (AMD EPYC), summing to 6.7 min.", "r²SCAN relaxation, 2 runs (10 atoms, spin-polarised, 4 steps): 14 s (196 k-points) and 24 s (512 k-points) on 16 vCPUs (AMD EPYC).", "r²SCAN single point with band energies (10 atoms, 512 k-points, bands at 147 k-points, spin-polarised): 28 s on 16 vCPUs (AMD EPYC).", "Together these used 2.4 vCPU-hours."]}}